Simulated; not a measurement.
{"formula": "SiC", "space_group": "F-43m", "property": "relaxed structure and ground state", "method": {"name": "optB86b-vdW", "program": "VASP 6.6.1", "in_general": "The crystal is relaxed with density functional theory in VASP, a plane-wave PAW code, using optB86b-vdW, a nonlocal van der Waals functional, with spin. DFT starts from a learned potential's guess (PET-MAD or PET-OMat) where that lies near the starting structure, and from the starting structure too where the guess goes far. A few collinear magnetic orders are tried wherever a moment survives, and the relaxation keeps the starting symmetry unless such an order lowers it. All this is at 0 K, for perfectly ordered crystals, without zero-point energy, spin–orbit coupling or a Hubbard U. VASP gives the energies, forces and stresses, and our own optimiser moves the atoms and the cell, with the stress corrected for the finite cutoff."}, "values": {"volume_Å3_per_atom": 10.46, "density_g_per_cm3": 3.18, "formation_energy_eV_per_atom": -0.265, "band_gap_eV": 1.41, "least_direct_gap_eV": 4.57, "magnetic_order": "none"}, "structure": {"cell": {"a": 4.374}, "sites": [["Si", "4a", 0, 0, 0], ["C", "4c", 0.25, 0.25, 0.25]], "relaxed_in": "optB86b-vdW", "starting_structure": "a measured one from the Crystallography Open Database", "before_relaxation": {"space_group": "F-43m", "cell": {"a": 4.358}, "sites": [["Si", "4a", 0, 0, 0], ["C", "4c", 0.25, 0.25, 0.25]]}}, "measured": ["Measured at an unlisted temperature: a = 4.358 Å (Burdick and Owen, Journal of the American Chemical Society, 1918; COD 1011031). Cells that old were often given in kX units, and so may be 0.2% too short. The relaxed volume is 1.1% larger."], "notes_on_the_results": {"notes": ["Relaxed SiC: space group F-43m, 2 atoms in the primitive cell, 10.46 Å³ per atom, 3.18 g/cm³", "Neighbours: Si has 4 C at 1.89 Å [SiC₄ tetrahedron]. C has 4 Si at 1.89 Å. The shortest Si–Si distance is 3.09 Å.", "Formation energy: −0.265 eV per atom, from Si (space group Fd-3m) and graphite (space group P6_3/mmc).", "Magnetism: no moments survive from a start with parallel spins.", "Band gap (optB86b-vdW): 1.41 eV, indirect, from Γ to X. The least direct gap is 4.57 eV, at X."]}, "run_times": {"this_calculation": ["VASP, optB86b-vdW single point, 2 runs (2 atoms): 7 s (6×6×6 k-mesh, spin-polarised, light settings) and 15 s (10×10×10 k-mesh) on 16 vCPUs.", "The learned potential PET-OMat, finite-difference Hessian to precondition DFT's relaxation (2 atoms): 13 s on 4 vCPUs (AMD EPYC).", "VASP, optB86b-vdW relaxation (2 atoms, 6×6×6 k-mesh, 3 steps): 15 s on 16 vCPUs (Intel Xeon).", "VASP, optB86b-vdW single point with band energies (2 atoms, 432 k-points, bands at 157 k-points): 18 s on 16 vCPUs (AMD EPYC).", "Together these used 16 vCPU-minutes."]}}